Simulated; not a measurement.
{"formula": "K3In(IO3)6", "space_group": "P-1", "property": "elastic stiffness", "method": {"name": "r²SCAN, from the stresses under strains of about 1% with the atoms relaxed, at 0 K", "program": "dft", "known_error": "In our tests of r²SCAN on semiconductors and insulators without moments, the bulk modulus was typically 6% from the measured one (167 crystals), and the shear modulus 4%, mostly too high (57)."}, "notes": ["The constants are the independent ones, in Voigt's notation, with x along a and y in the plane of a and b.", "The first three moduli are a polycrystal's, as Hill's means of Reuss's and Voigt's bounds, and they give the sound speeds and the Debye temperature. The hydrostatic bulk modulus is a single crystal's, in the limit of zero pressure. The minimum conductivity is Cahill's estimate of what vibrations alone would carry in the same solid fully disordered, at high temperature, and isn't the crystal's.", "An elastically stable crystal can still have unstable vibrations.", "The values leave out spin–orbit coupling.", "The remaining notes are on the crystal's structure and ground state.", "The gap in r²SCAN is typically 20 to 30% too narrow, by our tests."], "values": {"bulk_modulus_GPa": 30.1, "shear_modulus_GPa": 21.3, "young_modulus_GPa": 51.8, "poisson_ratio": 0.21, "elastically_stable": true, "elastic_constants_GPa": {"C11": 57.1, "C12": 14.1, "C13": 17.5, "C22": 62.4, "C23": 14.1, "C33": 63.8, "C44": 21.4, "C55": 22.3, "C66": 20.2, "C14": -1.4, "C15": 3.2, "C16": 5.7, "C24": -0.4, "C25": -2.0, "C26": 2.4, "C34": -3.3, "C35": 1.9, "C36": 3.0, "C45": 4.4, "C46": -4.5, "C56": -1.2}, "density_g_per_cm3": 4.54, "hydrostatic_bulk_modulus_GPa": 29.6, "bulk_modulus_bounds_GPa": [29.6, 30.5], "shear_modulus_bounds_GPa": [20.7, 22.0], "universal_anisotropy_index": 0.33, "bulk_over_shear_modulus": 1.41, "young_moduli_along_x_y_z_GPa": [49.0, 56.8, 56.2], "linear_compressibilities_along_x_y_z_per_TPa": [12.4, 11.1, 10.3], "longitudinal_sound_speed_km_per_s": 3.59, "transverse_sound_speed_km_per_s": 2.17, "mean_sound_speed_km_per_s": 2.4, "debye_temperature_K": 279, "minimum_lattice_thermal_conductivity_W_per_m_K": 0.67}, "structure": {"cell": {"a": 6.938, "b": 7.066, "c": 10.648, "alpha": 98, "beta": 108.84, "gamma": 102.73}, "sites": [["K", "1a", 0, 0, 0], ["K", "2i", 0.3717, 0.0371, 0.7919], ["In", "1g", 0, 0.5, 0.5], ["I", "2i", 0.1382, 0.5592, 0.8798], ["I", "2i", 0.2171, 0.9673, 0.3977], ["I", "2i", 0.4386, 0.4652, 0.3056], ["O", "2i", 0.0049, 0.8559, 0.2347], ["O", "2i", 0.0555, 0.6159, 0.7097], ["O", "2i", 0.1109, 0.421, 0.0997], ["O", "2i", 0.115, 0.8189, 0.5043], ["O", "2i", 0.298, 0.807, 0.971], ["O", "2i", 0.312, 0.4639, 0.5408], ["O", "2i", 0.3893, 0.1968, 0.2637], ["O", "2i", 0.4133, 0.8473, 0.3765], ["O", "2i", 0.4418, 0.4625, 0.8144]], "relaxed_in": "r²SCAN", "starting_structure": "a measured one from the Crystallography Open Database"}, "ground_state": {"method": "r²SCAN", "program": "dft", "energy_above_hull_meV_per_atom": 0, "magnetic_order": "none"}, "run_times": {"this_property": ["r²SCAN relaxation in a fixed cell for the elastic constants, 13 runs (28 atoms, 48 k-points): from 21 s (3 steps) to 59 s (7 steps) on 16 vCPUs (AMD EPYC), summing to 9.9 min."]}}